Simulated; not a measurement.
{"formula": "Ca4BiAsI2", "space_group": "P2/m", "property": "band gap", "method": {"name": "HSE06, without phonons or spin–orbit coupling, but for the values that name the coupling", "program": "dft", "known_error": "In our tests on 56 compounds of Tl, Pb or Bi, HSE06 without spin–orbit coupling missed the measured gap by 0.5 eV on average, and was usually too wide."}, "notes": ["The change that spin–orbit coupling makes to the gap is from HSE06 made self-consistent with it.", "In our tests on 16 gaps under 4 eV, HSE06 with the coupling was 0.2 eV narrower than measured on average, and it can be 1 eV narrower in an ionic crystal.", "Coordinates of k are in the reciprocal axes of the conventional cell.", "The remaining notes are on the crystal's structure and ground state.", "The ground state's two gaps alone don't show whether spin–orbit coupling has inverted the bands."], "values": {"band_gap_eV": 1.49, "gap_type": "indirect, but nearly direct", "valence_top_at": "Γ", "conduction_bottom_at": "zone-boundary point k = (0.5, 0.5, −0.5)", "least_direct_gap_eV": 1.52, "least_direct_gap_at": "Γ", "band_gap_with_spin_orbit_eV": 1.16, "least_direct_gap_with_spin_orbit_eV": 1.19}, "structure": {"cell": {"a": 7.826, "b": 4.499, "c": 7.891, "beta": 109.33}, "sites": [["Ca", "2m", 0.2786, 0, 0.8002], ["Ca", "2n", 0.2498, 0.5, 0.2049], ["Bi", "1a", 0, 0, 0], ["As", "1e", 0.5, 0.5, 0], ["I", "1f", 0, 0.5, 0.5], ["I", "1g", 0.5, 0, 0.5]], "relaxed_in": "r²SCAN+rVV10", "starting_structure": "a calculated one from the Alexandria database"}, "ground_state": {"method": "r²SCAN+rVV10", "program": "dft", "energy_above_hull_meV_per_atom": 32, "band_gap_eV": 1.18, "band_gap_with_spin_orbit_eV": 0.88, "magnetic_order": "none"}, "run_times": {"this_property": ["HSE06 single point with band energies, 2 runs (8 atoms): 20 s (45 k-points, bands at 4 k-points) and 37 s (54 k-points, bands at 3 k-points) on 16 vCPUs (Intel Xeon).", "HSE06 single point (8 atoms, 16 k-points): 13 s on 16 vCPUs (Intel Xeon).", "HSE06+SOC single point with band energies (8 atoms, 45 k-points, bands at 1 k-point): 2.5 min on 32 vCPUs (Intel Xeon).", "Together these used 99 vCPU-minutes."]}}